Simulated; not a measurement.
{"material": "amorphous Sb₂₃Te₃₉Se₃₈", "nominal_atomic_percent": {"Sb": 23.0, "Se": 38.0, "Te": 39.0}, "how_its_cells_were_made": "A learned potential (a NEP) cooled 6 melts of about 100 atoms (starting temperature 1200 K) at 0.7 to 2.1 K/ps, under 0.3 GPa, and another, PET-MAD, annealed them. VASP, in r²SCAN+rVV10 without spin, then relaxed each glass's atoms and volume at 0 K. The melts were cooled under a load, which was chosen to bring six trial glasses near their measured densities. So fast a quench leaves more disorder than a real glass has, and the composition may really crystallise or unmix.", "cell": "Number 2 of 6. One cell's values scatter about the glass's.", "atoms_in_the_cell": {"Sb": 24, "Se": 39, "Te": 40}, "structure": {"method": "A learned potential's quench, last relaxed in r²SCAN+rVV10 by our DFT code.", "cubic_cell_side_angstrom": 15.053, "positions_angstrom": {"Sb": [[8.45, 5.34, 14.08], [13.64, 5.0, 9.51], [7.19, 1.04, 14.42], [13.74, 8.8, 10.33], [10.68, 13.47, 14.4], [14.38, 10.52, 0.26], [11.71, 6.97, 1.03], [14.9, 4.38, 3.24], [8.88, 11.06, 3.08], [9.65, 9.52, 14.37], [12.65, 2.03, 7.03], [11.23, 12.44, 5.81], [3.04, 13.13, 9.03], [5.04, 4.17, 13.49], [3.98, 13.56, 12.91], [2.43, 8.35, 1.59], [8.18, 7.99, 10.88], [4.32, 5.05, 2.24], [7.15, 13.2, 6.46], [0.53, 10.58, 4.19], [2.9, 12.66, 1.31], [9.52, 0.54, 11.22], [5.22, 5.29, 6.27], [9.28, 11.53, 10.82]], "Se": [[14.33, 12.19, 8.73], [10.84, 12.77, 3.22], [3.69, 3.34, 5.33], [12.26, 6.34, 3.59], [2.08, 14.73, 10.85], [6.84, 12.77, 3.53], [10.07, 6.87, 12.37], [1.97, 10.83, 14.74], [6.14, 6.54, 13.31], [14.12, 4.29, 7.02], [11.62, 9.55, 1.34], [0.77, 8.52, 5.77], [0.95, 3.53, 10.22], [5.18, 12.19, 10.41], [8.36, 11.46, 0.55], [10.92, 4.48, 3.96], [0.28, 7.03, 9.32], [8.24, 2.53, 12.53], [6.57, 3.58, 0.48], [9.85, 9.39, 9.45], [7.54, 7.1, 7.32], [2.41, 6.4, 3.42], [12.23, 2.21, 9.61], [1.23, 12.53, 5.87], [8.93, 11.23, 6.36], [14.62, 0.31, 7.46], [13.54, 14.11, 0.44], [5.23, 0.72, 12.52], [3.06, 10.18, 3.45], [5.19, 12.65, 0.09], [14.77, 5.37, 0.75], [8.35, 1.57, 6.97], [4.92, 11.92, 6.51], [7.5, 9.99, 12.43], [3.04, 4.77, 14.99], [10.83, 13.46, 9.27], [14.85, 8.64, 2.01], [14.49, 12.57, 2.04], [11.66, 0.24, 12.73]], "Te": [[4.34, 15.05, 7.47], [4.41, 7.35, 10.33], [14.55, 1.15, 10.33], [12.38, 3.99, 12.95], [8.21, 13.68, 12.92], [2.04, 0.31, 3.76], [12.19, 9.91, 4.89], [13.5, 8.6, 6.93], [9.95, 1.29, 0.97], [12.81, 2.52, 3.37], [9.71, 0.36, 5.2], [5.87, 8.6, 4.07], [14.02, 8.07, 13.08], [7.95, 0.01, 2.96], [14.5, 14.19, 5.07], [3.3, 9.07, 12.2], [4.26, 1.27, 2.15], [13.02, 13.48, 10.55], [11.53, 11.16, 12.83], [14.86, 3.5, 14.07], [7.19, 4.52, 4.31], [0.7, 10.76, 10.3], [9.62, 4.89, 9.97], [5.61, 7.56, 1.48], [14.97, 13.86, 13.39], [1.86, 3.38, 7.78], [0.43, 1.78, 2.08], [7.13, 13.48, 9.42], [1.58, 7.19, 13.29], [9.78, 3.89, 7.25], [11.25, 6.39, 8.28], [3.66, 8.43, 7.91], [6.15, 9.5, 7.31], [8.89, 7.02, 1.4], [11.0, 3.78, 0.25], [5.7, 1.79, 4.46], [8.27, 7.18, 4.84], [2.11, 15.0, 14.63], [6.22, 3.9, 8.59], [4.08, 2.24, 9.2]]}}, "density": {"method": "The volume that VASP's r²SCAN+rVV10 gave after the learned potential's quench.", "known_error": "It was about 4% under the measured density in 32 chalcogenide glasses and films.", "g_per_cm3": 5.41}, "thermal_conductivity": {"method": "Calculated by the harmonic theory of Allen and Feldman, in r²SCAN+rVV10 without spin, by our plane-wave PAW DFT code. That relaxed the cell's atoms again at its volume, to 0.003 eV/Å, and found its force constants by perturbation theory, at 300 eV and Γ. They were interpolated to 4×4×4 wavevectors, with the long-ranged forces of the Born charges. A mode's diffusivity sums its couplings to the others by the heat flux, and we gave that sum's delta function a Gaussian's standard deviation of 0.29 meV, which is four spacings of the lower half of the modes. The modes have Bose–Einstein statistics, and the structure is frozen at every temperature. Anharmonicity, the long free paths of sound waves, any electrons' heat and a film's interfaces are left out.", "known_error": "It usually reads low, and it failed its check on changes. For about 35 chalcogenide glasses and films at room temperature, it gave a median of about 0.75 of the measured value, and 0.6 to 1.15 for eight in ten. Most bulk selenides read about 0.7, as did Ge₂Sb₂Te₅, the best-measured film, while one laboratory's films and two Te-rich glasses mostly read high. It followed the changes among bulk Ge–Ga–Se glasses, but among like tellurides it did worse than assuming none. Other temperatures are unchecked, and many such glasses soften or crystallise below 600 K.", "at_300_k_w_per_m_k": 0.15, "along_x_y_and_z_at_300_k_w_per_m_k": [0.15, 0.163, 0.138], "by_temperature_w_per_m_k": {"100 K": 0.139, "150 K": 0.146, "200 K": 0.148, "250 K": 0.15, "300 K": 0.15, "400 K": 0.151, "500 K": 0.151, "600 K": 0.152}}, "dielectric_response": {"method": "Perturbation theory in r²SCAN+rVV10 by our DFT code, on one shifted k-point, with the ions' part from the harmonic modes at Γ. One soft mode can dominate that part in a cell.", "known_error": "These weren't checked against measurements, and defect levels in a quenched cell's gap can inflate them. In 99 chalcogenide cells the electronic constant was a median 6% above that of a method in VASP, and the static one 9%. In this cell, the program warned that the k-points may be too few for this response.", "electronic_dielectric_constant": 14.9, "static_dielectric_constant": 33.1, "mean_born_charges_e": {"Sb": 3.57, "Se": -2.18, "Te": -0.02}}, "notes_on_the_results": {"remarks": ["1 of the 6 melts showed Bragg peaks at first, and ended amorphous only when cooled again, faster."]}, "run_times": ["r²SCAN+rVV10 relaxation, perturbation theory with a field and Allen–Feldman sums in our DFT code (103 atoms): 3,967 s on 16 vCPUs (AMD EPYC)."]}